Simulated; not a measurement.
{"material": "amorphous Si₇₃Ca₁₉Y₈ oxide", "family": "silicate glasses and oxynitrides", "design": {"base": "Si", "second": "Ca", "second_percent": 19, "third": "Y", "third_percent": 8, "fourth": null, "fourth_percent": 0, "nitrogen": 0}, "nominal_atomic_percent": {"Ca": 6.86, "O": 63.9, "Si": 26.35, "Y": 2.89}, "method": "One cell of this glass, which learned potentials quenched from the melt and DFT then relaxed. One cell's values scatter about the glass's. Springs kept the hot anions from pairing. So fast a quench leaves more disorder than a real glass has, and the composition may really crystallise or unmix. VASP then calculated the cells in r²SCAN+rVV10 at one k-point, without spin. A cell counts as relaxed if no force is over 0.15 eV/Å. A learned potential proposes how the ions follow a strain or a field, and directions in which it slides are pinned. That can leave one cell's modulus a fifth too high. The moduli are Voigt's averages, an upper bound. Neighbours are counted within 1.32 times the cation's usual distance to its three nearest anions, and their means are over the cations. The mean bond length averages each kind of bond's median. The formation energy is from the elements' crystals and molecules, whose runs had their own cutoff and k-meshes, with no correction. The electrons' responses are plain r²SCAN's. The spectrum is of independent electrons on a finer mesh, with the empty bands raised by HSE06's shift. Tauc's line is fitted where α is 30,000 to 200,000 per cm, and no gap is given where it ends well below the cells' lowest transitions. The index is at 633 nm, from ε∞ in a finite field, with that spectrum's dispersion.", "check_against_measurements": {"summary": "Against measurements on dense films and bulk glasses of oxides and oxynitrides, this method's mean error, and its root-mean-square error in a change, were: density 1% low and 5% (45 cases); Young's modulus 18% low and 21% (29 cases); index 1% high and 3% (34 cases); dielectric constant κ 3% low and 37% (76 cases); Tauc gap 13% low and 23% (31 cases, and 1 with no value). Over amorphous materials of all sorts, they were 1% high and 2% for 50 bond lengths, and 1% high and 13% for 53 coordination numbers. No formation energy or thermal conductivity was compared.", "properties": {"density": {"bar": "met", "least_change_taken_as_resolved": "12%"}, "Young's modulus": {"bar": "missed, with an error in a change of 21% (23% among films), against a bar of 11% and 64% for predicting no change", "least_change_taken_as_resolved": "26%"}, "refractive index": {"bar": "missed, with an error in a change of 4.1% among films, against a bar of 3.5% and 19% for predicting no change", "least_change_taken_as_resolved": "7%"}, "dielectric constant κ": {"bar": "missed, with an error in a change of 37% (45% among films), against a bar of 15% and 90% for predicting no change", "least_change_taken_as_resolved": "57%"}, "Tauc gap": {"bar": "missed, with an error in a change of 23%, against a bar of 9% and 39% for predicting no change", "least_change_taken_as_resolved": "26%"}, "mean bond length": {"bar": "missed, with an error in a change of 2.7% among films, against a bar of 2% and 22% for predicting no change", "least_change_taken_as_resolved": "4%"}, "mean coordination number": {"bar": "missed, with an error in a change of 13% (15% among films), against a bar of 10% and 69% for predicting no change", "least_change_taken_as_resolved": "17%"}}}, "atoms_in_the_cell": {"Ca": 7, "O": 65, "Si": 26, "Y": 4}, "density_g_per_cm3": 2.704, "youngs_modulus_gpa": 64.067, "mean_coordination": 4.514, "mean_bond_length_angstrom": 1.887, "formation_energy_ev_per_atom": -3.13, "static_dielectric_constant": 6.603, "refractive_index": 1.57, "tauc_gap_ev": 6.744, "bulk_modulus_gpa": 43.598, "shear_modulus_gpa": 25.523, "electronic_dielectric_constant": 2.429, "hse06_gap_between_levels_at_gamma_ev": 5.641, "failures": [], "structure_from_the_learned_potential": {"cubic_cell_side_angstrom": 11.449, "positions_angstrom": {"Ca": [[10.233, 2.938, 7.465], [11.156, 5.941, 9.523], [10.054, 3.026, 11.062], [5.507, 6.991, 5.992], [11.133, 10.608, 4.889], [2.195, 6.976, 7.328], [6.83, 6.0, 9.174]], "O": [[2.572, 8.686, 0.271], [6.18, 0.73, 5.703], [6.788, 1.895, 8.063], [4.69, 9.764, 1.463], [10.864, 8.406, 4.164], [8.184, 2.525, 3.551], [3.617, 1.173, 5.203], [5.318, 5.474, 4.48], [4.12, 9.673, 8.766], [3.495, 8.105, 5.836], [5.556, 11.389, 10.221], [0.423, 9.232, 1.752], [4.036, 0.751, 8.219], [4.207, 7.133, 1.549], [3.135, 3.982, 5.032], [9.072, 6.29, 8.871], [6.655, 8.768, 8.83], [8.53, 1.684, 6.149], [7.952, 10.613, 10.263], [5.015, 8.215, 10.771], [7.52, 1.759, 10.581], [1.83, 5.338, 8.764], [6.188, 3.868, 9.539], [2.804, 5.685, 3.167], [1.973, 5.773, 0.743], [5.217, 0.51, 3.143], [1.908, 10.279, 5.6], [9.608, 7.646, 6.571], [0.875, 3.976, 3.623], [2.948, 11.288, 10.46], [0.791, 1.367, 2.872], [5.159, 3.831, 6.583], [2.413, 2.628, 1.271], [0.921, 0.809, 0.217], [4.162, 4.56, 1.049], [5.378, 2.802, 4.111], [2.844, 0.046, 2.031], [6.974, 0.285, 1.089], [8.804, 3.502, 9.154], [10.807, 10.097, 7.162], [9.829, 5.1, 6.56], [7.59, 10.882, 7.555], [7.34, 6.231, 6.968], [9.302, 0.093, 4.167], [9.869, 0.878, 8.657], [10.878, 5.043, 0.281], [9.274, 5.04, 3.422], [9.233, 9.042, 8.762], [0.228, 3.41, 9.425], [10.511, 2.434, 4.651], [10.35, 2.983, 2.116], [1.979, 8.433, 3.646], [1.204, 5.881, 5.328], [4.758, 7.079, 8.349], [0.107, 0.967, 6.592], [0.217, 7.785, 8.192], [4.004, 9.925, 3.981], [0.572, 9.919, 10.638], [7.994, 3.688, 1.29], [2.997, 3.428, 10.227], [0.204, 6.687, 2.456], [4.84, 2.218, 0.313], [0.976, 0.163, 8.827], [2.347, 2.86, 7.839], [0.237, 7.423, 11.36]], "Si": [[2.833, 9.175, 4.854], [1.34, 11.313, 10.387], [4.195, 11.163, 9.426], [9.076, 1.578, 4.579], [1.786, 1.177, 1.585], [0.516, 8.22, 3.031], [7.398, 2.808, 9.339], [4.796, 4.104, 5.04], [0.967, 8.822, 0.275], [5.071, 1.266, 4.631], [3.607, 3.206, 0.305], [4.18, 10.771, 2.63], [8.904, 6.236, 7.275], [10.386, 8.594, 7.711], [1.76, 3.764, 9.061], [11.011, 0.145, 7.887], [2.026, 4.907, 4.342], [0.394, 6.099, 0.919], [3.313, 5.794, 1.666], [8.913, 3.739, 2.595], [7.293, 0.881, 6.877], [11.411, 2.699, 3.321], [4.131, 8.472, 0.659], [6.98, 0.246, 10.964], [5.078, 8.423, 9.142], [7.868, 9.88, 8.834]], "Y": [[10.511, 6.195, 4.744], [2.306, 0.786, 6.768], [4.568, 2.919, 8.344], [6.403, 2.202, 1.805]]}}, "structure_relaxed_by_dft": {"cubic_cell_side_angstrom": 11.39, "positions_angstrom": {"Ca": [[10.171, 2.922, 7.419], [11.093, 5.891, 9.479], [9.993, 2.982, 11.026], [5.561, 7.102, 5.914], [11.083, 10.592, 4.823], [2.236, 6.943, 7.32], [6.782, 5.978, 9.156]], "O": [[2.573, 8.625, 0.241], [6.101, 0.743, 5.656], [6.728, 1.846, 8.068], [4.684, 9.704, 1.443], [10.835, 8.382, 4.162], [8.127, 2.55, 3.522], [3.544, 1.216, 5.106], [5.367, 5.502, 4.504], [4.037, 9.608, 8.726], [3.499, 8.073, 5.817], [5.518, 11.287, 10.17], [0.428, 9.194, 1.736], [4.015, 0.744, 8.159], [4.23, 7.06, 1.498], [3.181, 4.034, 5.089], [9.018, 6.271, 8.841], [6.599, 8.732, 8.722], [8.436, 1.725, 6.122], [7.908, 10.547, 10.195], [5.018, 8.165, 10.691], [7.459, 1.747, 10.571], [1.827, 5.308, 8.748], [6.134, 3.849, 9.515], [2.829, 5.657, 3.164], [1.981, 5.7, 0.747], [5.18, 0.538, 3.091], [1.9, 10.239, 5.55], [9.558, 7.588, 6.527], [0.915, 3.945, 3.662], [2.91, 11.269, 10.415], [0.764, 1.334, 2.916], [5.243, 3.714, 6.537], [2.39, 2.586, 1.31], [0.864, 0.801, 0.245], [4.168, 4.475, 1.069], [5.349, 2.834, 4.038], [2.791, 11.379, 2.03], [6.943, 0.249, 1.11], [8.751, 3.478, 9.115], [10.766, 10.035, 7.097], [9.79, 5.058, 6.54], [7.533, 10.808, 7.457], [7.287, 6.181, 6.948], [9.228, 0.121, 4.154], [9.761, 0.848, 8.581], [10.82, 4.991, 0.292], [9.223, 5.062, 3.396], [9.185, 8.995, 8.695], [0.201, 3.374, 9.375], [10.428, 2.472, 4.662], [10.317, 2.987, 2.127], [2.012, 8.392, 3.603], [1.22, 5.897, 5.324], [4.712, 7.025, 8.276], [0.09, 0.969, 6.535], [0.231, 7.733, 8.152], [4.03, 9.882, 3.973], [0.558, 9.859, 10.559], [7.977, 3.686, 1.249], [2.945, 3.376, 10.2], [0.223, 6.647, 2.454], [4.792, 2.127, 0.286], [0.937, 0.2, 8.784], [2.326, 2.844, 7.791], [0.247, 7.363, 11.299]], "Si": [[2.842, 9.135, 4.825], [1.301, 11.274, 10.338], [4.151, 11.105, 9.377], [8.999, 1.608, 4.566], [1.744, 1.141, 1.613], [0.536, 8.184, 3.017], [7.344, 2.785, 9.317], [4.846, 4.119, 5.034], [0.968, 8.77, 0.259], [5.015, 1.304, 4.571], [3.576, 3.137, 0.318], [4.17, 10.711, 2.605], [8.851, 6.188, 7.246], [10.343, 8.539, 7.658], [1.736, 3.732, 9.027], [10.932, 0.139, 7.826], [2.058, 4.909, 4.361], [0.406, 6.044, 0.922], [3.328, 5.731, 1.659], [8.874, 3.757, 2.572], [7.214, 0.886, 6.834], [11.358, 2.698, 3.347], [4.131, 8.413, 0.636], [6.934, 0.217, 10.925], [5.032, 8.373, 9.066], [7.822, 9.833, 8.756]], "Y": [[10.474, 6.176, 4.733], [2.287, 0.795, 6.706], [4.538, 2.909, 8.3], [6.379, 2.202, 1.76]]}}, "run_times": ["melt and quench on the learned potential PET-MAD-S 1.6 (with VASP's single points, to correct its pressure), 6 runs (97 to 102 atoms): 4,007 to 6,619 s each on 4 vCPUs (AMD EPYC, Intel Xeon).", "r²SCAN+rVV10 relaxation in VASP, 6 runs (97 to 102 atoms): 371 to 961 s each on 16 vCPUs (AMD EPYC, Intel Xeon).", "r²SCAN response to a field in VASP, 4 runs (97 to 102 atoms): 1,479 to 2,853 s each on 16 vCPUs (AMD EPYC).", "r²SCAN+rVV10 force constants in VASP, 4 runs (97 to 102 atoms): 430 to 932 s each on 16 vCPUs (AMD EPYC, Intel Xeon).", "r²SCAN+rVV10 elastic constants in VASP, 6 runs (97 to 102 atoms): 957 to 1,688 s each on 16 vCPUs (AMD EPYC).", "HSE06 levels in VASP, 4 runs (97 to 102 atoms): 148 to 294 s each on 16 vCPUs (AMD EPYC, Intel Xeon).", "r²SCAN optical spectrum in VASP, 4 runs (97 to 102 atoms): 398 to 845 s each on 16 vCPUs (AMD EPYC, Intel Xeon)."]}